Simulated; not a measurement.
{"formula": "Na2CO3", "space_group": "C2/m", "property": "point defect", "of": {"defect": "Na vacancy", "site": ["Na", "2a", 0, 0, 0]}, "method": {"name": "r²SCAN supercell at one k-point, searched from several starting structures in PBEsol, corrected for its size, and set against HSE06's band edges", "program": "VASP 6.6.1, with our DFT code for the band edges and the permittivity, and pydefect 0.10.1 for the correction"}, "notes": ["The remaining notes are on the crystal's structure and ground state.", "The gap in r²SCAN is typically 20 to 30% too narrow, by our tests."], "caution": "Some of these results are doubtful; see the notes after them.", "values": {"stable_charges": null, "transition_levels": null, "formation_energy_with_fermi_level_at_valence_band_top_eV": null, "formation_energy_with_fermi_level_in_mid_gap_eV": null}, "structure": {"cell": {"a": 8.813, "b": 5.276, "c": 5.949, "beta": 103.11}, "sites": [["Na", "2a", 0, 0, 0], ["Na", "2c", 0, 0, 0.5], ["Na", "4i", 0.3312, 0, 0.2603], ["C", "4i", 0.3361, 0, 0.7504], ["O", "4i", 0.2125, 0, 0.8312], ["O", "8j", 0.1017, 0.2892, 0.2914]], "relaxed_in": "r²SCAN", "starting_structure": "a calculated one from the Materials Project"}, "ground_state": {"method": "r²SCAN", "program": "our DFT code", "energy_above_hull_meV_per_atom": 0, "magnetic_order": "none"}, "notes_on_the_results": {"notes": ["By its imaginary polar vibration the perfect crystal would distort at 0 K, and these numbers are for the undistorted form.", "Charges from +1 to −1 were calculated, in a supercell of 96 atoms whose images lie 10.6 Å apart. There, at one mean-value k-point, away from Γ, VASP relaxed twelve defect structures with PBEsol, and then, with r²SCAN, the best at each charge that the defect held. A relaxation stops, often at its first step in the second functional, once it is predicted to gain under 4 meV more in the first or 8 meV in the second, and that gain is counted. One that runs out of steps may have up to 50 meV left. The size correction (after Kumagai and Oba) uses a static permittivity taken as 6.2 to 11.3 by axis. In our DFT code's perturbation theory with r²SCAN a polar vibration is imaginary, at 56i cm⁻¹, so the crystal has no static permittivity of its own, and that vibration is taken as real and very soft. Of three sites it is on the one that is lowest at a charge of −1, by 0.25 and 0.56 eV in PBEsol. Its other charges were started only there, and on another site its levels may differ.", "The band edges are HSE06's, by our DFT code, 6.0 eV apart. Aligned by the mean electrostatic potential, HSE06's valence-band top lies 0.89 eV below r²SCAN's, and its conduction-band bottom 0.26 eV above r²SCAN's, whose gap is 4.86 eV with the supercell's settings. Unless it is said below, a deep level stays put while those edges move, so its depth changes by that edge's shift.", "The defect's levels aren't settled, since the perfect crystal itself gains by the distortion that the defect sets off.", "What follows is what came out all the same, and none of it is settled. Started from the distortion around one of the defect's states, the perfect supercell falls by 0.35 eV in PBEsol, and each state's energy may hold a gain of that kind. As the Fermi level rises through the gap, the defect's charge goes from 0 to −1. (0/−1) lies 1.54 eV above the valence-band top and 4.47 eV below the conduction-band bottom: its hole traps itself on and around one O (one with 1 C and 5 Na neighbours). That comes from the closed shell's own orbital, counted from the band edge, which avoids the self-interaction that spreads such a carrier. This level moves with that edge, so HSE06's shift is no part of its depth.", "At a charge of −1, its 6 nearest O (at first 2.33 Å away) move by 0.1 to 0.3 Å outwards. At a charge of 0 the defect has the trapped hole. 47% of its orbital is on one O, with 49% in all on two more O nearby. The first O's bond to C, of 1.30 Å, shortens by 0.01 Å, and its 5 bonds to Na, of 2.32 to 2.80 Å, lengthen by between 0.12 and 0.33 Å.", "Formation energy, not settled: −1.20 eV with the Fermi level in mid-gap (0.26 eV at the valence-band top and −4.21 eV at the conduction-band bottom), under the conditions of growth that favour the defect most, with a chemical potential, counted from the element at 0 K, of −2.96 eV for Na, in equilibrium with O₂ gas at 1000 K and 1 bar and solid Na₂C₂O₅ from our own calculations. Under the conditions that favour it least, it costs 2.72 eV more. Where the energy is below zero, the defect would form until it had moved the Fermi level.", "At a charge of 0 the defect can capture an electron from the conduction-band bottom, which frees 4.47 eV. Its luminescence isn't settled, since its levels aren't, so these numbers are only for information. The atoms then move, by 4.1 amu^½ Å in mass-weighted distance, and give 1.36 eV to phonons, so the emission peaks at 3.11 eV. Of that relaxation, 0.58 eV is the correction for the cell's size, mostly for the ions' polarisation beyond it. The motion and its forces are only those within the cell. By the forces that set off that motion, the phonons' mean energy is 83 meV, and so the Huang–Rhys factor is 16. That makes the band 0.79 eV wide at half its height in the cold, and 0.83 eV at 300 K. The two states' parabolas cross 1.8 eV up, which is the classical barrier to capture without light. Any error in HSE06's gap passes into these energies.", "Another form of this crystal is 2 meV per atom lower, so this one may be unstable to a distortion that this supercell can't hold."], "on_the_method": {"known_error": "This sort of defect wasn't checked systematically, but donors' levels deeper than 0.1 eV were 0.4 eV from measured ones on average, and anion vacancies' 0.6 eV; formation energies were 0.5 eV off for Schottky and Frenkel pairs, nearly all in halides, and a like calculation of neutral oxygen vacancies was 0.8 eV off."}}, "run_times": {"this_property": ["Our DFT code, r²SCAN single point (12 atoms, 72 k-points): 8 s on 4 vCPUs (AMD EPYC).", "Our DFT code, HSE06 single point with band energies (12 atoms, 48 k-points, bands at 1 k-point): 24 s on 16 vCPUs (AMD EPYC).", "Our DFT code, r²SCAN single point with band energies (12 atoms, 144 k-points, bands at 4 k-points): 7 s on 4 vCPUs (AMD EPYC).", "Our DFT code, r²SCAN DFPT Γ-point phonons, permittivity and Born charges with their ground state (12 atoms, 72 k-points, further k-points of its own for the field's response): 18 s on 16 vCPUs (AMD EPYC).", "pydefect, finite-size charge corrections, 18 runs: 2 to 4 s each on 4 vCPUs, summing to 44 s.", "Its runs, timed or not, include those on the perfect crystal, and any on an element, but not those behind its hull of competing phases."]}}